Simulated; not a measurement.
{"formula": "PdSbS", "space_group": "Pca2_1", "property": "relaxed structure and formation energy", "method": {"name": "r²SCAN", "program": "dft", "known_error": "On compounds other than oxides and halides in our tests, it missed measured formation enthalpies by 0.06 eV per atom and volumes by 1.6% on average. Its competing phases and elements may have used any of our builds. Put on one zero, their energies agreed within 0.13 meV per atom in nine of ten, but about one magnetic run in fifty ended in another state."}, "notes": ["A learned potential took the relaxation's first steps, and DFT finished it. No distortion of lower symmetry was looked for, except any that an order of spins or orbitals brings, so the crystal may be unstable against one.", "The values with spin–orbit coupling rest on a further run, with no atom moved. All the others leave it out.", "The hull is built from a list of measured and predicted phases of these elements, in the same method. Most of those were relaxed by a learned potential and then loosely by DFT, which in a few left the potential's cell as it was.", "In our tests the cohesive energies of 22 transition metals missed by 0.4 eV per atom on average, and a compound carries its elements' errors in proportion.", "The states at the Fermi level are averaged over about 0.1 eV."], "structure": {"cell": {"a": 6.234, "b": 6.195, "c": 6.315}, "sites": [["Pd", "4a", 0.0062, 0.2372, 0], ["Sb", "4a", 0.1146, 0.6359, 0.117], ["S", "4a", 0.1165, 0.1329, 0.3912]], "relaxed_in": "r²SCAN", "before_relaxation": {"source": "a calculated one from the Alexandria database", "space_group": "Pca2_1", "cell": {"a": 6.273, "b": 6.223, "c": 6.325}, "sites": [["Pd", "4a", 0.0093, 0.2346, 0], ["Sb", "4a", 0.1166, 0.6354, 0.1172], ["S", "4a", 0.1151, 0.134, 0.3863]]}}, "values": {"formation_energy_eV_per_atom": -0.418, "energy_above_hull_meV_per_atom": 29, "cohesive_energy_eV_per_atom": 3.62, "band_gap_eV": 0.0, "states_at_fermi_level_per_eV_per_atom": 0.52, "unenhanced_sommerfeld_coefficient_mJ_per_K2_per_mol_of_atoms": 1.22, "density_g_per_cm3": 7.09, "volume_Å3_per_atom": 20.32, "magnetic_order": "none", "formation_energy_with_spin_orbit_eV_per_atom": -0.413, "band_gap_with_spin_orbit_eV": 0.0, "states_at_fermi_level_with_spin_orbit_per_eV_per_atom": 0.51, "dimensions_of_bonding": 3, "is_polar": true, "nearest_neighbours_Å": {"Sb–S": 2.48, "Pd–S": 2.51}, "neighbours": {"Pd": "3 S (1 at 2.51, 1 at 2.53 and 1 at 2.64 Å) and 3 Sb (1 at 2.65 and 2 at 2.67 Å)", "Sb": "1 S at 2.48 Å and 3 Pd (1 at 2.65 and 2 at 2.67 Å) [2 more S at 3.53 to 3.56 Å]", "S": "1 Sb at 2.48 Å and 3 Pd (1 at 2.51, 1 at 2.53 and 1 at 2.64 Å)"}, "shortest_distances_of_other_pairs_Å": {"Sb–Sb": 3.54}, "lowest_mixture_of_other_formulas": [{"formula": "PdSb2S4", "space_group": "P2_1/c", "share_of_atoms": 0.467, "formation_energy_eV_per_atom": -0.359, "structure_is_by_analogy": true}, {"formula": "PdSb", "space_group": "P6_3/mmc", "share_of_atoms": 0.4, "formation_energy_eV_per_atom": -0.429, "structure_is_from": "the Materials Project"}, {"formula": "PdS", "space_group": "P4_2/m", "share_of_atoms": 0.133, "formation_energy_eV_per_atom": -0.467, "structure_is_from": "the Materials Project"}], "energy_above_that_mixture_meV_per_atom": -16}, "notes_on_the_results": {"notes": ["Through its 3 S, Pd shares corners with 6 Pd (Pd–S–Pd 114 to 116°). That count leaves out Sb.", "The formation energy is relative to fcc Pd (ferromagnetic in r²SCAN, unlike the real metal; the moments lower that metal by about 10 meV per Pd atom), rhombohedral Sb and orthorhombic S₈.", "The crystal lies 29 meV per atom above another structure of this formula, one from the Materials Project in space group P2_13. That structure has a formation energy of −0.447 eV per atom and 20.3 Å³ per atom, and is listed with 12 atoms in its primitive cell. On its own mesh of k-points, that structure's gap is zero in r²SCAN. The Materials Project or the COD lists a sample in that space group.", "No lower state came from starting with parallel or opposed spins."]}, "run_times": {"relaxation_and_ground_state": ["The learned potential PET-MAD, first guess at the structure, which DFT may not use (12 atoms): 13 s on 4 vCPUs (AMD EPYC).", "r²SCAN single point, 6 runs (12 atoms): from 23 s (128 k-points, light settings) to 78 s (360 k-points) on 4 vCPUs (Intel Xeon), summing to 4.9 min.", "r²SCAN single point, 5 runs (spin-polarised, light settings): from 9 s to 23 s (both of those: 12 atoms, 128 k-points) on 16 vCPUs, summing to 68 s.", "r²SCAN relaxation, 2 runs (12 atoms): 11 s (150 k-points, 6 steps) and 14 s (360 k-points, 5 steps) on 16 vCPUs (AMD EPYC).", "r²SCAN single point with band energies (12 atoms, 200 k-points, bands at 184 k-points): 14 s on 16 vCPUs (AMD EPYC).", "r²SCAN single point with density of states (12 atoms, 5×5×5 k-mesh, 10×10×10 k-mesh for the density of states): 18 s on 16 vCPUs (Intel Xeon).", "r²SCAN+SOC single point with density of states (12 atoms, 5×5×5 k-mesh, 10×10×10 k-mesh for the density of states): 89 s on 16 vCPUs (Intel Xeon).", "Together these used 78 vCPU-minutes."]}}